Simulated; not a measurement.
{"material": "amorphous Ta₈₈Lu₁₂ oxide", "family": "amorphous high-κ oxides", "design": {"base": "Ta", "second": "Lu", "second_percent": 12, "third": null, "third_percent": 0, "fourth": null, "fourth_percent": 0, "nitrogen": 0}, "nominal_atomic_percent": {"Lu": 3.55, "O": 70.41, "Ta": 26.04}, "method": "One cell of this glass, which learned potentials quenched from the melt and DFT then relaxed. One cell's values scatter about the glass's. Springs kept the hot anions from pairing. So fast a quench leaves more disorder than a real glass has, and the composition may really crystallise or unmix. VASP then calculated the cells in r²SCAN+rVV10 at one k-point, without spin. A cell counts as relaxed if no force is over 0.15 eV/Å. A learned potential proposes how the ions follow a strain or a field, and directions in which it slides are pinned. That can leave one cell's modulus a fifth too high. The moduli are Voigt's averages, an upper bound. Neighbours are counted within 1.32 times the cation's usual distance to its three nearest anions, and their means are over the cations. The mean bond length averages each kind of bond's median. The formation energy is from the elements' crystals and molecules, whose runs had their own cutoff and k-meshes, with no correction. The electrons' responses are plain r²SCAN's. The spectrum is of independent electrons on a finer mesh, with the empty bands raised by HSE06's shift. Tauc's line is fitted where α is 30,000 to 200,000 per cm, and no gap is given where it ends well below the cells' lowest transitions. The index is at 633 nm, from ε∞ in a finite field, with that spectrum's dispersion.", "check_against_measurements": {"summary": "Against measurements on dense films and bulk glasses of oxides and oxynitrides, this method's mean error, and its root-mean-square error in a change, were: density 1% low and 5% (45 cases); Young's modulus 18% low and 21% (29 cases); index 1% high and 3% (34 cases); dielectric constant κ 3% low and 37% (76 cases); Tauc gap 13% low and 23% (31 cases, and 1 with no value). Over amorphous materials of all sorts, they were 1% high and 2% for 50 bond lengths, and 1% high and 13% for 53 coordination numbers. No formation energy or thermal conductivity was compared.", "properties": {"density": {"bar": "met", "least_change_taken_as_resolved": "12%"}, "Young's modulus": {"bar": "missed, with an error in a change of 21% (23% among films), against a bar of 11% and 64% for predicting no change", "least_change_taken_as_resolved": "26%"}, "refractive index": {"bar": "missed, with an error in a change of 4.1% among films, against a bar of 3.5% and 19% for predicting no change", "least_change_taken_as_resolved": "7%"}, "dielectric constant κ": {"bar": "missed, with an error in a change of 37% (45% among films), against a bar of 15% and 90% for predicting no change", "least_change_taken_as_resolved": "57%"}, "Tauc gap": {"bar": "missed, with an error in a change of 23%, against a bar of 9% and 39% for predicting no change", "least_change_taken_as_resolved": "26%"}, "mean bond length": {"bar": "missed, with an error in a change of 2.7% among films, against a bar of 2% and 22% for predicting no change", "least_change_taken_as_resolved": "4%"}, "mean coordination number": {"bar": "missed, with an error in a change of 13% (15% among films), against a bar of 10% and 69% for predicting no change", "least_change_taken_as_resolved": "17%"}}}, "atoms_in_the_cell": {"Lu": 4, "O": 71, "Ta": 26}, "density_g_per_cm3": 7.617, "youngs_modulus_gpa": 97.509, "mean_coordination": 5.633, "mean_bond_length_angstrom": 1.988, "formation_energy_ev_per_atom": -3.112, "bulk_modulus_gpa": 70.369, "shear_modulus_gpa": 38.418, "failures": [], "structure_from_the_learned_potential": {"cubic_cell_side_angstrom": 11.358, "positions_angstrom": {"Lu": [[10.777, 8.654, 7.02], [6.017, 0.98, 0.456], [5.136, 7.185, 9.606], [7.638, 9.471, 9.049]], "O": [[0.454, 7.57, 8.698], [6.279, 1.039, 5.6], [3.022, 6.247, 9.466], [2.334, 3.502, 2.94], [9.148, 8.128, 8.391], [2.991, 11.208, 7.951], [6.549, 10.142, 4.341], [1.123, 3.756, 9.3], [3.367, 4.785, 0.697], [11.13, 0.249, 10.618], [4.419, 9.772, 5.99], [4.473, 2.224, 1.04], [10.547, 10.676, 7.169], [0.646, 5.795, 6.537], [0.249, 1.502, 8.291], [3.814, 3.563, 9.721], [8.279, 8.544, 2.871], [5.923, 8.406, 7.95], [3.48, 10.397, 0.316], [7.408, 6.022, 3.898], [5.366, 7.871, 2.709], [1.804, 9.887, 4.66], [8.994, 11.094, 2.424], [5.485, 4.815, 2.479], [5.559, 7.304, 5.389], [10.252, 4.31, 0.873], [10.39, 3.548, 3.508], [7.823, 3.375, 4.812], [9.544, 5.394, 8.191], [10.655, 8.276, 4.748], [6.522, 0.82, 2.655], [6.219, 2.354, 8.032], [2.295, 1.053, 10.21], [8.681, 10.017, 10.876], [9.504, 5.643, 5.221], [3.935, 5.535, 4.407], [8.015, 8.18, 5.616], [8.163, 1.351, 0.375], [0.041, 7.892, 1.982], [7.247, 7.494, 10.061], [3.62, 0.773, 5.283], [8.3, 4.886, 10.47], [1.361, 0.985, 5.862], [4.294, 2.317, 3.693], [0.742, 5.219, 2.314], [4.319, 10.647, 3.007], [6.588, 3.006, 10.852], [1.001, 1.662, 3.347], [0.957, 5.935, 11.188], [7.183, 10.424, 7.082], [7.975, 3.602, 1.925], [9.948, 2.471, 10.296], [8.167, 0.371, 8.991], [9.9, 6.988, 11.05], [8.93, 1.583, 6.765], [4.663, 7.937, 0.145], [6.222, 10.069, 1.154], [9.553, 6.177, 2.695], [2.264, 3.758, 5.56], [3.259, 8.982, 9.315], [0.379, 10.332, 2.575], [3.098, 6.725, 6.88], [5.194, 0.166, 9.907], [1.677, 9.078, 7.043], [2.692, 8.507, 2.29], [10.618, 1.775, 1.571], [5.897, 5.304, 8.95], [10.311, 0.615, 4.722], [1.246, 3.119, 0.343], [1.634, 7.031, 4.35], [10.867, 3.125, 6.349]], "Ta": [[4.058, 3.673, 2.037], [8.833, 6.586, 9.636], [8.631, 4.3, 3.575], [4.314, 9.142, 1.476], [10.847, 1.06, 6.575], [9.255, 0.357, 10.549], [5.245, 0.555, 4.021], [0.602, 1.983, 10.058], [2.205, 7.723, 8.35], [5.601, 3.563, 9.362], [1.174, 8.669, 3.34], [0.418, 3.339, 2.143], [7.273, 0.999, 7.176], [5.562, 6.356, 3.697], [10.939, 6.257, 1.222], [10.706, 0.444, 2.927], [2.731, 10.592, 6.184], [9.058, 7.416, 4.198], [6.183, 8.896, 6.137], [3.44, 10.976, 9.822], [8.693, 3.39, 0.157], [7.391, 10.178, 2.637], [2.425, 2.188, 4.57], [2.393, 5.766, 5.456], [2.214, 4.759, 10.479], [10.431, 4.855, 6.645]]}}, "structure_relaxed_by_dft": {"cubic_cell_side_angstrom": 11.255, "positions_angstrom": {"Lu": [[10.078, 8.671, 6.936], [5.898, 0.879, 0.432], [4.834, 7.057, 9.327], [7.124, 9.533, 9.258]], "O": [[0.116, 7.772, 8.446], [6.475, 1.011, 5.433], [2.786, 6.131, 9.204], [2.377, 3.58, 2.944], [8.686, 8.196, 8.499], [3.108, 11.067, 7.864], [6.625, 9.962, 4.225], [0.936, 3.726, 9.213], [3.313, 4.756, 0.638], [11.017, 0.145, 10.464], [4.593, 9.971, 5.708], [4.361, 2.194, 0.872], [10.392, 10.676, 7.067], [0.937, 5.843, 6.878], [0.424, 1.443, 8.186], [3.708, 3.557, 9.546], [8.257, 8.398, 2.793], [5.701, 8.405, 7.833], [3.361, 10.251, 0.368], [7.473, 5.94, 3.973], [5.453, 7.736, 2.572], [2.003, 9.79, 4.499], [8.974, 10.969, 2.42], [5.527, 4.734, 2.391], [5.616, 7.306, 5.269], [10.197, 4.273, 0.855], [10.443, 3.507, 3.535], [7.919, 3.42, 4.998], [9.375, 5.492, 8.209], [10.63, 8.335, 4.653], [6.42, 0.667, 2.585], [6.008, 2.242, 7.9], [2.309, 0.94, 10.104], [8.429, 9.964, 11.023], [9.724, 5.718, 5.333], [4.005, 5.505, 4.342], [8.127, 8.159, 5.653], [8.039, 1.358, 0.477], [11.253, 7.857, 1.945], [6.858, 7.44, 10.116], [3.733, 0.932, 5.334], [8.124, 4.847, 10.49], [1.429, 0.932, 5.758], [4.272, 2.184, 3.515], [0.809, 5.221, 2.198], [4.266, 10.408, 2.974], [6.503, 2.919, 10.686], [1.107, 1.65, 3.239], [0.876, 5.968, 10.976], [7.189, 10.339, 7.1], [7.966, 3.538, 2.034], [9.832, 2.397, 10.231], [8.012, 0.401, 9.036], [9.592, 7.009, 11.037], [8.927, 1.707, 6.92], [4.409, 7.736, 0.043], [6.082, 9.872, 1.04], [9.572, 6.042, 2.743], [2.351, 3.748, 5.573], [2.974, 8.787, 9.218], [0.44, 10.24, 2.572], [3.291, 6.782, 6.776], [5.238, 10.987, 9.803], [1.792, 9.038, 6.859], [2.673, 8.223, 2.304], [10.546, 1.764, 1.504], [5.883, 5.236, 8.752], [10.235, 0.774, 4.673], [1.303, 3.05, 0.297], [1.557, 6.888, 4.392], [10.868, 3.222, 6.393]], "Ta": [[4.062, 3.626, 1.95], [8.473, 6.6, 9.647], [8.679, 4.246, 3.654], [4.228, 8.919, 1.424], [10.767, 1.159, 6.518], [9.136, 0.341, 10.547], [5.198, 0.328, 4.058], [0.618, 1.865, 9.985], [1.888, 7.602, 8.091], [5.51, 3.511, 9.215], [1.154, 8.541, 3.351], [0.481, 3.358, 2.096], [7.251, 1.02, 7.104], [5.632, 6.263, 3.625], [10.835, 6.24, 1.118], [10.678, 0.472, 2.891], [2.723, 10.594, 6.08], [9.091, 7.353, 4.119], [6.203, 8.879, 6.065], [3.378, 10.669, 9.733], [8.595, 3.332, 0.221], [7.36, 10.044, 2.463], [2.499, 2.218, 4.495], [2.511, 5.735, 5.465], [2.13, 4.691, 10.323], [10.523, 4.95, 6.84]]}}, "run_times": ["melt and quench on the learned potential PET-MAD-S 1.6 (with VASP's single points, to correct its pressure), 6 runs (101 to 102 atoms): 4,783 to 6,497 s each on 4 vCPUs (AMD EPYC, Intel Xeon).", "r²SCAN+rVV10 relaxation in VASP, 6 runs (101 to 102 atoms): 1,068 to 8,475 s each on 16 vCPUs (AMD EPYC, Intel Xeon).", "r²SCAN response to a field in VASP, 4 runs (101 to 102 atoms): 1,505 to 3,880 s each on 16 vCPUs (AMD EPYC).", "r²SCAN+rVV10 force constants in VASP, 4 runs (101 to 102 atoms): 693 to 1,102 s each on 16 vCPUs (AMD EPYC).", "r²SCAN+rVV10 elastic constants in VASP, 6 runs (101 to 102 atoms): 635 to 1,886 s each on 16 vCPUs (AMD EPYC).", "HSE06 levels in VASP, 4 runs (101 to 102 atoms): 362 to 549 s each on 16 vCPUs (AMD EPYC, Intel Xeon).", "r²SCAN optical spectrum in VASP, 4 runs (101 to 102 atoms): 577 to 1,068 s each on 16 vCPUs (AMD EPYC).", "r²SCAN response to a field in VASP (again, by damped steps, as the Born charges had missed their sum rule) (101 atoms): 3,949 s on 16 vCPUs (AMD EPYC)."]}